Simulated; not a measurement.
{"material": "amorphous Pb₄₀Te₆₀ oxide", "nominal_atomic_percent": {"O": 61.54, "Pb": 15.38, "Te": 23.08}, "how_its_cells_were_made": "The learned potential PET-MAD-S 1.6 cooled 6 melts of about 100 atoms (starting temperature 3300 to 3700 K) at 73 to 81 K/ps, with its pressure corrected to DFT's, to 45% of their starting temperature, and then to 300 K in a few ps. VASP, in r²SCAN+rVV10 without spin, then relaxed each glass's atoms and volume at 0 K. Springs kept the hot anions from pairing. So fast a quench leaves more disorder than a real glass has, and the composition may really crystallise or unmix.", "cell": "Number 1 of 6. One cell's values scatter about the glass's.", "atoms_in_the_cell": {"O": 61, "Pb": 15, "Te": 23}, "structure": {"method": "A learned potential's quench, last relaxed in r²SCAN+rVV10 by our DFT code.", "cubic_cell_side_angstrom": 12.045, "positions_angstrom": {"O": [[10.1, 4.43, 11.3], [7.34, 6.29, 9.91], [6.64, 0.71, 1.74], [6.54, 10.53, 9.92], [7.29, 4.43, 0.2], [2.04, 9.02, 7.44], [9.46, 4.44, 4.36], [0.82, 9.99, 10.36], [4.91, 0.42, 11.38], [7.51, 7.99, 7.67], [7.53, 1.7, 6.64], [6.48, 10.62, 7.09], [7.16, 11.95, 4.5], [11.43, 5.27, 2.31], [7.28, 2.5, 3.82], [0.21, 6.2, 7.09], [0.54, 5.81, 11.24], [2.78, 7.5, 0.08], [5.86, 10.27, 0.79], [8.33, 9.82, 0.03], [7.03, 7.16, 0.32], [8.51, 10.71, 2.52], [4.91, 2.66, 7.43], [4.76, 5.61, 1.27], [6.57, 4.15, 5.75], [10.76, 6.96, 4.39], [3.77, 9.68, 10.51], [2.16, 4.86, 8.73], [9.34, 8.24, 2.02], [7.2, 3.6, 8.93], [2.14, 2.36, 5.21], [4.11, 0.37, 3.41], [9.1, 9.16, 5.09], [3.18, 9.92, 2.54], [2.58, 0.05, 0.83], [9.84, 2.24, 1.14], [11.45, 0.4, 10.73], [11.59, 9.49, 6.5], [11.87, 0.43, 1.75], [1.39, 11.64, 6.46], [11.41, 2.6, 3.43], [11.71, 3.79, 8.47], [4.43, 3.3, 3.72], [9.19, 5.75, 8.0], [4.79, 7.43, 6.54], [4.31, 7.0, 9.78], [2.13, 2.47, 2.38], [9.96, 2.07, 9.26], [4.6, 3.37, 10.02], [3.1, 5.4, 5.89], [4.31, 11.72, 8.46], [2.42, 6.72, 2.56], [8.07, 6.67, 5.38], [4.0, 10.3, 5.18], [0.62, 2.65, 10.7], [10.17, 7.14, 11.32], [11.22, 2.16, 6.19], [10.29, 10.07, 9.56], [4.74, 6.89, 3.86], [10.22, 0.1, 4.58], [0.73, 9.89, 1.34]], "Pb": [[8.64, 2.7, 11.25], [2.81, 11.78, 10.54], [2.23, 4.2, 10.99], [9.25, 3.32, 7.27], [4.34, 1.84, 1.59], [12.04, 8.45, 8.51], [6.54, 8.71, 5.6], [8.52, 11.67, 6.42], [4.36, 5.14, 8.01], [10.48, 9.88, 3.35], [3.48, 0.57, 6.15], [0.65, 7.38, 1.22], [9.21, 5.99, 1.14], [8.41, 8.63, 10.14], [7.26, 5.01, 3.82]], "Te": [[11.82, 1.78, 9.26], [4.08, 7.25, 1.89], [8.03, 0.75, 3.02], [6.53, 11.59, 11.71], [0.96, 4.53, 7.27], [2.88, 8.05, 10.29], [7.68, 9.15, 1.66], [6.16, 2.33, 5.45], [5.81, 2.32, 9.06], [7.37, 6.1, 8.01], [2.59, 3.57, 3.85], [1.31, 9.85, 5.92], [6.13, 5.71, 11.54], [11.67, 2.29, 1.47], [3.45, 7.14, 5.29], [5.29, 10.13, 8.49], [11.2, 5.01, 4.13], [11.24, 10.6, 11.09], [9.67, 7.55, 5.9], [11.79, 1.14, 4.78], [1.62, 11.28, 2.19], [4.69, 10.64, 3.46], [10.95, 5.75, 10.27]]}}, "density": {"method": "The volume that VASP's r²SCAN+rVV10 gave after the learned potential's quench.", "known_error": "It was 4% from the measured density (root mean square) in 45 oxide glasses and dense films.", "g_per_cm3": 6.67}, "thermal_conductivity": {"method": "Calculated by the harmonic theory of Allen and Feldman, in r²SCAN+rVV10 without spin, by our plane-wave PAW DFT code. That relaxed the cell's atoms again at its volume, to 0.003 eV/Å, and found its force constants by perturbation theory, at 500 eV and Γ. They were interpolated to 4×4×4 wavevectors, with the long-ranged forces of the Born charges. A mode's diffusivity sums its couplings to the others by the heat flux, and we gave that sum's delta function a Gaussian's standard deviation of 0.7 meV, which is four spacings of the lower half of the modes. The modes have Bose–Einstein statistics, and the structure is frozen at every temperature. Anharmonicity, the long free paths of sound waves, any electrons' heat and a film's interfaces are left out.", "known_error": "It usually reads low, and it failed its check on films. For about 55 bulk oxide glasses at room temperature, it gave a median 0.8 of the measured value, and 0.65 to 1.1 for eight in ten. About a quarter of those were measured as diffusivities, which we multiplied by our own heat capacities. For 19 oxide and nitride films the median was 0.8 too, but that range was 0.5 to 1.6, and it predicted the changes between one laboratory's films no better than assuming none. In–Zn and In–Ga–Zn oxides read 0.45 to 0.75, and no oxide of Hf or Zr could be checked. Other temperatures are nearly unchecked, and the cold values can be much lower still, as Si₃N₄'s was at 100 K.", "at_300_k_w_per_m_k": 0.401, "along_x_y_and_z_at_300_k_w_per_m_k": [0.398, 0.38, 0.425], "by_temperature_w_per_m_k": {"100 K": 0.262, "150 K": 0.317, "200 K": 0.355, "250 K": 0.382, "300 K": 0.401, "400 K": 0.426, "500 K": 0.439, "600 K": 0.448}}, "dielectric_response": {"method": "Perturbation theory in r²SCAN+rVV10 by our DFT code, on a shifted 2×2×2 mesh, with the ions' part from the harmonic modes at Γ. One soft mode can dominate that part in a cell.", "known_error": "These weren't themselves checked against measurements. In 356 oxide cells both constants were a median 2% above those of a method in VASP, whose static constant erred by about 25% against measured oxides. That one was 1.6 to 1.8 times too high for five of nine films with much La or Zr, and only 0.4 to 0.6 of the four highest measured constants, those of Nb₂O₅, SrTa₂O₆, LaLuO₃ and a bismuth borate.", "electronic_dielectric_constant": 4.66, "static_dielectric_constant": 21.5, "mean_born_charges_e": {"O": -2.23, "Pb": 3.25, "Te": 3.78}}, "run_times": ["r²SCAN+rVV10 relaxation, perturbation theory with a field and Allen–Feldman sums in our DFT code (99 atoms): 833 s on 16 vCPUs (AMD EPYC)."]}